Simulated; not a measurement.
{"formula": "Cs2Ac2NpSe6", "space_group": "C2/m", "property": "Bader charges", "method": {"name": "r²SCAN+rVV10, with Bader's analysis of the density", "program": "our DFT code", "known_error": "In our tests on over 100 crystals, our DFT code's and VASP's mean charges of an element differed by 0.01 e in the median, and by about 0.3 e at most, in perchlorates, where our DFT code's match a calculation with all the electrons."}, "notes": ["A Bader charge is not an oxidation state: in a salt it's usually smaller, and in an alloy it also counts how the atoms share the space.", "Our own script averages the atoms' charges, and gives any maximum of the density on a bond between two like atoms of a non-metal or metalloid to those atoms.", "The values leave out spin–orbit coupling.", "The remaining notes are on the crystal's structure and ground state.", "A partly filled 5f shell has several states in r²SCAN, and a calculation can end in one that is up to 0.1 eV per atom above the lowest, with another gap and another ranking of the magnetic orders.", "The ground state's moments on neptunium are the spins alone, without the orbital moments that spin–orbit coupling brings. The real moments on neptunium, and their order, may be quite different, or they may vanish.", "r²SCAN puts the filled 5f levels of neptunium too high and the empty ones too low, so the real gap may be much wider than r²SCAN's.", "With spin–orbit coupling a gap in r²SCAN+rVV10 is usually too narrow, so it needn't be nearer the real one than the gap without.", "r²SCAN+rVV10 can choose the wrong magnetic order, or give one to a crystal that really has none."], "caution": "The crystal's structure or ground state is in some doubt; see the notes after the results.", "values": {"mean_charges_e": {"Cs": 0.8, "Ac": 2.0, "Np": 1.94, "Se": -1.26}, "mean_basin_volumes_Å3": {"Cs": 40.2, "Ac": 26.3, "Np": 20.7, "Se": 41.6}}, "structure": {"cell": {"a": 7.744, "b": 13.252, "c": 8.821, "beta": 107.38}, "sites": [["Cs", "4g", 0, 0.1724, 0], ["Ac", "4h", 0, 0.3343, 0.5], ["Np", "2c", 0, 0, 0.5], ["Se", "4i", 0.24, 0, 0.3106], ["Se", "8j", 0.2191, 0.155, 0.6894]], "relaxed_in": "r²SCAN+rVV10", "starting_structure": "a calculated one from the Alexandria database"}, "ground_state": {"method": "r²SCAN+rVV10", "program": "our DFT code", "energy_above_hull_meV_per_atom": 45, "magnetic_order": "antiferromagnetic"}, "notes_on_the_results": {"notes": ["The basins leave out 7% of the cell, where the density is under 0.001 electrons per bohr³.", "The remaining notes are on the crystal's structure and ground state.", "The ground state's band edges weren't searched for again with spin–orbit coupling, so its gap with that may be too wide."]}, "run_times": {"this_property": ["Our DFT code, r²SCAN+rVV10 single point with Bader charges (22 atoms, 60 k-points, spin-polarised): 4.3 min on 32 vCPUs (AMD EPYC)."]}}